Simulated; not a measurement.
{"formula": "Ba3SrZn2W2O12", "space_group": "R3m", "property": "point defect", "of": {"defect": "Ho on Sr's site"}, "method": {"name": "r²SCAN supercell at one k-point, searched from several starting structures in PBEsol, relaxed in VASP, given its energies by single points in our DFT code, corrected for its size, and set against HSE06's band edges, with the 4f electrons of Ho held in the core, as many as Ho³⁺ has", "program": "VASP 6.6.1 for the supercells' structures, with our DFT code for their energies, our DFT code for the band edges and the permittivity, and pydefect 0.10.1 for the correction", "known_error": "This sort of defect wasn't checked systematically, but donors' levels deeper than 0.1 eV were 0.4 eV from measured ones on average, and anion vacancies' 0.6 eV; any level at which the 4f shell of Ho gains or loses an electron is missing, and so is any charge that needs one; formation energies were 0.5 eV off for Schottky and Frenkel pairs, nearly all in halides, and a like calculation of neutral oxygen vacancies was 0.8 eV off. All those tests but the oxygen vacancies' had VASP's energies for the supercells, and not our DFT code's. The cells weren't relaxed again in our DFT code, which would usually change the energies only slightly. A capture's relaxation and emission peak are more sensitive to that."}, "notes": ["Charges from +1 to −1 were calculated, in a supercell of 60 atoms whose images lie 9.9 Å apart. There, at one mean-value k-point, away from Γ, VASP relaxed twelve defect structures with PBEsol, and then, with r²SCAN, the best at each charge that the defect held. A relaxation stops, often at its first step in the second functional, once it is predicted to gain under 4 meV more in the first or 8 meV in the second, and that gain is counted. One that runs out of steps may have up to 50 meV left. The size correction (after Kumagai and Oba) uses a static permittivity of 34 to 36 by axis.", "Only the nearest neighbours are listed, so longer bonds may be left out. In such a compound of W, HSE06's gap may be too wide as well as too narrow, and the levels' depths err with it. The edges' error also passes into the formation energies of charged states, and of those with a shallow or localised carrier.", "The remaining notes are on the crystal's structure and ground state.", "In a wide-gap oxide of Ti, V, Nb, Ta, Mo or W, the gap in r²SCAN is typically 0 to 15% below the measured edge of absorption, by our tests."], "caution": "Some of these results are doubtful; see the notes after them.", "values": {"host_band_gap_eV": 4.48, "stable_charges": [1, 0], "further_charges_may_be_stable": true, "transition_levels": [{"charges": "+1/0", "above_valence_band_eV": 3.72, "below_conduction_band_eV": 0.77, "kind": "electron localised at the defect"}], "formation_energy_with_fermi_level_at_valence_band_top_eV": {"+1": -1.58, "0": 2.13}, "formation_energy_with_fermi_level_in_mid_gap_eV": 0.66, "growth_for_these_energies": {"favours_the_defect": "most", "chemical_potentials_from_elements_at_0_K_eV": {"Ho": -4.96, "Sr": -3.2}, "in_equilibrium_with": ["the phases into which the crystal would decompose, in its place", "elemental Zn", "solid Sr₂ZnWO₆ from the Materials Project", "solid Ho₂O₃ from the Materials Project", "solid ZnO from the Materials Project", "solid SrWO₄ from the Materials Project"]}, "unpaired_electrons_outside_4f_shells": {"+1": 0, "0": 1}, "capture_of_a_carrier": {"charge_before": 0, "captures": "hole", "zero_phonon_line_eV": 3.72, "relaxation_energy_eV": 0.85, "mean_phonon_energy_meV": 76, "huang_rhys_factor": 11.2, "classical_barrier_to_nonradiative_capture_eV": 2.4, "emission_peak_if_radiative_eV": 2.86, "emission_width_at_300_K_eV": 0.63}}, "structure": {"cell": {"a": 5.716, "c": 27.984}, "sites": [["Ba", "3a", 0, 0, 0], ["Ba", "3a", 0, 0, 0.2499], ["Ba", "3a", 0, 0, 0.4997], ["Sr", "3a", 0, 0, 0.7498], ["Zn", "3a", 0, 0, 0.1246], ["Zn", "3a", 0, 0, 0.6251], ["W", "3a", 0, 0, 0.3756], ["W", "3a", 0, 0, 0.8739], ["O", "9b", 0.1576, 0.8424, 0.8339], ["O", "9b", 0.1599, 0.8401, 0.3362], ["O", "9b", 0.1745, 0.8255, 0.0816], ["O", "9b", 0.1748, 0.8252, 0.5806]], "relaxed_in": "r²SCAN", "starting_structure": "a calculated one from the Materials Project"}, "ground_state": {"method": "r²SCAN", "program": "our DFT code", "energy_above_hull_meV_per_atom": 6, "magnetic_order": "none"}, "notes_on_the_results": {"notes": ["Aligned by the mean electrostatic potential, HSE06's valence-band top lies 0.83 eV below r²SCAN's, and its conduction-band bottom 0.35 eV above r²SCAN's, whose gap is 3.31 eV with the supercell's settings. These values leave out spin–orbit coupling, which narrows the ground state's gap by 0.09 eV. Unless it is said below, a deep level stays put while those edges move, so its depth changes by that edge's shift.", "The formation energies and levels are from single points in our DFT code with r²SCAN, at the same k-point, on the structures that VASP relaxed: the perfect cell's and the defect's at charges of +1, 0 and −1, and also as the trapped electron distorts it. The elements' energies are our DFT code's too, as the chemical potentials are. The structures, the spins, the orbitals that decide which states count and the relaxation that follows a capture are VASP's. So are r²SCAN's own gap and band edges above, and the energy by which the perfect crystal traps a carrier, which therefore compares only roughly with the energies here. Our DFT code holds the 4f electrons of Ho in the core too, with an f projector that was set by agreement with VASP.", "At the level (+1/0) the electron is localised on a single W (one with 6 O neighbours). Its energy is taken from the orbital that it fills, in the distorted cell with that orbital empty, since r²SCAN would spread it out, and moves with the conduction-band bottom from r²SCAN to HSE06. It isn't known whether the defect can turn negative, since no starting structure put a second electron into the first one's distortion.", "At a charge of +1, it has 6 O at 2.28 to 2.43 Å, where Sr had 12 O at 2.83 to 2.86 Å (of which 6 O are now 3.12 to 3.41 Å away), and lies 0.6 Å off the site. At a charge of 0 the defect has the localised electron. 69% of its orbital is on one W, with 15% in all on two O nearby. The W's 6 bonds to O, of 1.86 to 2.00 Å, lengthen by between 0.00 and 0.09 Å.", "These energies put the crystal 6 meV per atom above its competing phases of other formulas, which is within the functional's error, so it is taken as level with them, which narrows the chemical potentials' range or fixes them.", "At a charge of 0 the defect can capture a hole from the valence-band top, which frees 3.72 eV. The atoms then move, by 1.8 amu^½ Å in mass-weighted distance, and give 0.85 eV to phonons, so the emission peaks at 2.86 eV. Of that relaxation, 0.33 eV is the correction for the cell's size, mostly for the ions' polarisation beyond it. The motion and its forces are only those within the cell. By the forces that set off that motion, the phonons' mean energy is 76 meV, and so the Huang–Rhys factor is 11. That makes the band 0.60 eV wide at half its height in the cold, and 0.63 eV at 300 K. The two states' parabolas cross 2.4 eV up, which is the classical barrier to capture without light. Any error in HSE06's gap passes into these energies. Stiff modes rule the phonons' mean energy, so the Huang–Rhys factor is a lower bound. This isn't the light of a transition within Ho's own d or f shells, which wasn't calculated. The hole is taken from its band's edge, though by this method it first traps itself in this crystal, by 0.55 eV, which would lower the zero-phonon line by as much. In our tests in GaN, this method's emission peaks were 0.15 to 0.9 eV too low.", "The 4f electrons of Ho are held in the core, so any band edge, level or trapping that they would bring is left out. At a charge of −1 the extra electrons spread widely from each of the search's usual starting structures that settled in PBEsol, whose conduction band lies too low. A DX centre isn't ruled out.", "By this method an electron also traps itself in the perfect crystal, by 0.46 eV, so no more than the rest of its depth binds it to the defect.", "O₂ is taken as no richer than at 1000 K and 1 bar, and all else is at 0 K. With the Fermi level less than 1.58 eV above the valence-band top its energy is below zero, so it would form until it had pushed the Fermi level back."]}, "run_times": {"this_property": ["Our DFT code, r²SCAN single point (20 atoms, 32 k-points): 15 s on 4 vCPUs (Intel Xeon).", "Our DFT code, HSE06 single point with band energies (20 atoms, 25 k-points, bands at 3 k-points): 63 s on 16 vCPUs (AMD EPYC).", "Our DFT code, r²SCAN single point with band energies (20 atoms, 108 k-points, bands at 4 k-points): 24 s on 4 vCPUs (Intel Xeon).", "Our DFT code, r²SCAN DFPT Γ-point phonons, permittivity and Born charges with their ground state (20 atoms, 32 k-points, further k-points of its own for the field's response): 41 s on 16 vCPUs (AMD EPYC).", "pydefect, finite-size charge corrections, 22 runs: 2 to 4 s each on 4 vCPUs, summing to 58 s.", "Our DFT code, r²SCAN single point, 4 runs (60 atoms, 1 k-point): from 10 s (charged cell) to 27 s (spin-polarised) on 16 vCPUs (Intel Xeon), summing to 65 s.", "Our DFT code, r²SCAN single point (60 atoms, 1 k-point): 36 s on 4 vCPUs (Intel Xeon).", "Our DFT code, r²SCAN single point with band energies (20 atoms, 108 k-points, bands at 13 k-points): 57 s on 4 vCPUs (Intel Xeon).", "Its runs, timed or not, include those on the perfect crystal, and any on an element, but not those behind its hull of competing phases."]}}